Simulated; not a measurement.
{"formula": "LaCoH6", "space_group": "R-3m", "property": "refractive index and optical absorption", "method": {"name": "r²SCAN by independent particles, moved to HSE06's gap, without excitons, local fields, phonons or spin–orbit coupling", "program": "dft"}, "notes": ["r²SCAN misplaces the f levels of La, so the transitions from or to them are unreliable.", "The onsets share the error of HSE06's gap. In our tests on eight compounds of Cr, Fe, Co or Ni without moments, HSE06's gap was always wider than the measured one, by 0.5 to 2.3 eV, about as much as it lay above plain r²SCAN's.", "Coordinates of k are in the reciprocal axes of the conventional cell.", "The remaining notes are on the crystal's structure and ground state.", "The gap in r²SCAN is typically 20 to 30% too narrow, by our tests."], "caution": "Some of these results are doubtful; see the notes after them.", "values": {"refractive_index_at_long_wavelengths": 2.38, "electronic_permittivity": 5.68, "refractive_index_at_589_nm": 2.5, "refractive_index_at_589_nm_by_polarisation": {"across c": 2.49, "along c": 2.53}, "birefringence_at_long_wavelengths": 0.03, "birefringence_at_589_nm": 0.04, "abbe_number": 16, "onset_of_direct_absorption_at_1_per_μm_eV": 3.48, "onset_above_band_gap_eV": 0.3, "onset_of_direct_absorption_at_10_per_μm_eV": 3.81, "direct_absorption_at_589_nm_per_μm": 0, "efficiency_of_an_ideal_solar_cell_0.5_μm_thick_by_direct_absorption_percent": 1.2}, "structure": {"cell": {"a": 4.535, "c": 11.36}, "sites": [["La", "3a", 0, 0, 0], ["Co", "3b", 0, 0, 0.5], ["H", "18h", 0.1618, 0.8382, 0.4272]], "relaxed_in": "r²SCAN", "starting_structure": "a calculated one, made by putting other elements into a structure from the Materials Project or the Crystallography Open Database and relaxing it with the learned potential PET-OMat"}, "ground_state": {"method": "r²SCAN", "program": "dft", "energy_above_hull_meV_per_atom": 0, "magnetic_order": "none"}, "notes_on_the_results": {"notes": ["The shift to HSE06's gap, of 1.21 eV, is probably set by d or f levels. It would then be false for the other transitions, and this spectrum far from the real one.", "Every transition is moved up by 1.21 eV, which makes the least direct gap 3.47 eV, as in HSE06. The band gap in HSE06 is 3.18 eV, and without phonons nothing is absorbed between the two.", "The transition across r²SCAN's least direct gap, at the zone-boundary point k = (0, 0.5, 1), is forbidden or nearly so: its Kane energy 2|p|²/m is under 0.01 eV. The first transition at that point whose mean Kane energy is 1 eV or more lies 0.53 eV higher.", "The polarisations' onsets lie close together: their spread, from where one reaches 1 per μm to where all do, is 0.01 eV.", "Up to 10 eV, the mean ε₂, smoothed by 0.1 eV, has peaks of 7.7 at 5.3 eV, 7.5 at 6.5 eV, 6.3 at 7.9 eV and 5.8 at 9.5 eV.", "Sunlight (AM1.5G) offers 1.1 mA/cm² above the band gap of 3.18 eV, of which a film 500 nm thick on a mirror, with no reflection at its front, absorbs 0.5 by direct transitions. With only the radiative loss of a perfect absorber with that gap, a film's efficiency would be 1.2%.", "If this gap lies between the filled and the empty d levels of Co, HSE06 may overstate it, since in pyrite it sets such levels over 1 eV farther apart than GW does (Zhang and Jiang, 2021, Front. Chem. 9, 747972). The onsets would then be too high, and the index too low."], "on_the_method": {"known_error": "In our test on pyrite, in which so large a shift was set by d levels, this method put the edge of absorption over 1 eV too high."}}, "run_times": {"this_property": ["HSE06 single point with band energies (8 atoms, 5×5×5 k-mesh, bands at 5 k-points): 7 s on 16 vCPUs (AMD EPYC).", "r²SCAN single point with independent-particle optics (8 atoms, 6×6×6 k-mesh, 53 bands, k·p interpolation between the k-points): 25 s on 4 vCPUs (AMD EPYC).", "r²SCAN single point with independent-particle optics (8 atoms, 6×6×6 k-mesh, 1 k-point for the optics, 28 empty bands): 6 s on 4 vCPUs (AMD EPYC).", "Together these used 3.9 vCPU-minutes."]}}